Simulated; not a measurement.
{"formula": "SrCuInP2", "space_group": "C2/m", "property": "spin–orbit splittings at the band edges", "method": {"name": "r²SCAN with spin–orbit coupling", "program": "dft", "known_error": "In our tests on 11 semiconductors with no atom heavier than tellurium, r²SCAN's split-off energies were typically 5% under the measured ones (in Carrier and Wei, arXiv:cond-mat/0403409), while its gaps are usually too narrow, and its spin splittings have had only one test against measurement (Sakano et al., arXiv:1205.3005)."}, "notes": ["The bands, and so the gap, were made self-consistent with spin–orbit coupling, with no atom moved.", "The crystal has an inversion, which with time reversal keeps every level twofold, so no band's spins are split.", "Coordinates of k are in the reciprocal axes of the conventional cell."], "values": {"r²SCAN_gap_without_the_coupling_eV": 0.5, "r²SCAN_gap_with_the_coupling_eV": 0.5, "valence_top_at": "Γ", "conduction_bottom_at": "zone-boundary point k = (1, 0, 0)", "valence_spin_splitting_meV": 0, "valence_spin_splitting_coefficient_α_eV_Å": 0, "conduction_spin_splitting_meV": 0, "conduction_spin_splitting_coefficient_α_eV_Å": 0}, "structure": {"cell": {"a": 15.069, "b": 4.085, "c": 8.102, "beta": 103.67}, "sites": [["Sr", "4i", 0.2164, 0, 0.2324], ["Cu", "4i", 0.1216, 0, 0.5548], ["In", "4i", 0.4607, 0, 0.2651], ["P", "4i", 0.1346, 0, 0.8498], ["P", "4i", 0.3748, 0, 0.5817]], "relaxed_in": "r²SCAN", "starting_structure": "a calculated one from the Alexandria database"}, "ground_state": {"method": "r²SCAN", "program": "dft", "energy_above_hull_meV_per_atom": 92, "magnetic_order": "none"}, "notes_on_the_results": {"notes": ["Without the coupling, neither edge is a threefold level that lies clear of the other bands, so no split-off energy is given.", "The remaining notes are on the crystal's structure and ground state.", "At its size, the gap in r²SCAN is typically 20 to 40% too narrow, by our tests, and can be under half the real one."]}, "run_times": {"this_property": ["r²SCAN+SOC single point with band energies (10 atoms, 80 k-points, with a search for the band edges over many further k-points): 16 s on 16 vCPUs (AMD EPYC)."]}}